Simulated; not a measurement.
{"formula": "Ca(OH)F", "space_group": "Pmn2_1", "property": "orbital make-up of the electronic states", "method": {"name": "r²SCAN, with Löwdin's projections of the states", "program": "our DFT code", "known_error": "In our tests on 61 crystals, our DFT code and VASP agreed within 0.05 eV on a centre and 1 point on a share nine times in ten, but another choice of orbitals often changes a share by 10 to 60% of itself, and typically moves a centre by 0.1 eV, or by 0.3 for an early metal's d and 0.7 for a metal's p."}, "notes": ["Our DFT code projects the states on free atoms' orbitals, made orthogonal by Löwdin's method, and our own script averages over energy, so counts and shares are approximate.", "A shell's centre is the mean energy of the middle 80% of its filled states, over all its element's atoms, and its marks are the means around their 10% and 90% points. Its count includes its share of the bonds, so a formally empty shell has one too.", "What a shell has below the lowest energy that is counted, as in the 2s bands of N, O and F, is left out, so its count can be short.", "Energies are from the valence-band top, and states are counted down to −12 eV. A shell may have gaps between its marks, so its centre is a mean and needn't be a level. Weight in a distant band can pull a mark far out, and the centre too.", "The shares of the highest filled and the lowest empty state are means over any states that are degenerate with them. Those within 0.3 eV can differ, since a flatter band nearby can outweigh that state.", "The empty d shell of Ca is projected on for the shares, and not for the counts.", "The d shell of Ca is wide enough to take in part of the neighbours' states, so its weight in the filled states can be too high.", "The remaining notes are on the crystal's structure and ground state.", "The gap in r²SCAN is typically 20 to 30% too narrow, by our tests."], "caution": "Some of these results are doubtful; see the notes after them.", "structure": {"cell": {"a": 3.533, "b": 5.581, "c": 4.924}, "sites": [["Ca", "2a", 0, 0.2456, 0], ["O", "2a", 0, 0.8807, 0.2266], ["H", "2a", 0, 0.7798, 0.0661], ["F", "2a", 0, 0.5969, 0.7489]], "relaxed_in": "r²SCAN", "starting_structure": "a calculated one, made by putting other elements into a structure from the Materials Project or the Crystallography Open Database and relaxing it with the learned potential PET-OMat"}, "values": {"filled_shells": {"O 2p": {"electrons_per_atom": 5.2, "centre_eV": -1.23, "lower_mark_eV": -4.3, "upper_mark_eV": -0.2}, "H 1s": {"electrons_per_atom": 0.3, "centre_eV": -4.26, "lower_mark_eV": -4.5, "upper_mark_eV": -3.9}, "F 2p": {"electrons_per_atom": 5.8, "centre_eV": -2.65, "lower_mark_eV": -3.4, "upper_mark_eV": -2.1}}, "shares_within_0.3_eV_of_the_valence_band_top_percent": {"O 2p": 90, "Ca 3d": 5, "F 2p": 3, "the rest": 2}, "shares_within_0.3_eV_of_the_conduction_band_bottom_percent": {"H 1s": 6, "Ca 3d": 4, "O 2p": 2, "F 2p": 1, "the rest": 86}, "shares_of_the_highest_filled_state_percent": {"O 2p": 91, "Ca 3d": 6, "F 2p": 2, "the rest": 1}, "shares_of_the_lowest_empty_state_percent": {"H 1s": 6, "Ca 3d": 3, "O 2p": 1, "the rest": 89}}, "ground_state": {"method": "r²SCAN", "program": "our DFT code", "energy_above_hull_meV_per_atom": 17, "magnetic_order": "none"}, "notes_on_the_results": {"notes": ["The rest of the states lies in shells that aren't named, such as most elements' outer s, or in no orbital, as between the atoms. At the conduction-band bottom it is so large that the named shells are a poor description. Most metals' empty p shells aren't projected on, so their neighbours' counts and shares take in part of that weight."]}, "run_times": {"this_property": ["Our DFT code, r²SCAN single point with density of states, 2 runs (8 atoms, 175 k-points, 1,760-point k-mesh for the density of states): 9 to 10 s each on 16 vCPUs (AMD EPYC).", "Of these, the runs added for the analysis of the shells (methods run: r²SCAN) used 2.7 vCPU-minutes.", "Of these, the runs added for the analysis of the band edges (methods run: r²SCAN) used 2.4 vCPU-minutes.", "A calculation may also rest on runs that weren't added for it."]}}